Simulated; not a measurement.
{"step": "cyclo[CH(SiI)CHCHCHCH]* → cyclo[CH(Si)CHCHCHCH]* + I*", "face": "hexagonal MoSi₂(10-11)", "about": "Part of a network of reactions for the thermal atomic layer deposition of MoSi2 on itself. The slab was cut from the crystal at rev-vdW-DF2's lattice (a = 4.612, c = 6.600 Å), and is 6.8 Å thick, with its lowest 45% of atoms held and Si outermost. In rev-vdW-DF2 it had the lowest surface energy, by only 0.7%, of 24 endings of 6 low-index faces that aren't polar, each in its smallest cell, at chemical potentials midway between those of the film's equilibria with its two neighbouring solids. In rev-vdW-DF2's tests of this slab with Cl, CO and an adatom, a finer k-mesh than the energies' moved an energy of adsorption by up to 0.02 eV (1.5%), a wider cell (where the site was the same) by 0.02 eV (1.3%), and more held layers by 0.03 eV (2.0%), where the percentages are of those energies' mean size. The solid MoSi2 of a cycle's reactions is the usual form, against which this one's static energy is +0.028 eV an atom in rev-vdW-DF2. The film is taken to be this form of the crystal, though it may grow in another, or be amorphous.", "method": "Plane-wave PAW DFT in our DFT code. rev-vdW-DF2 made the structures and vibrations, from starts that learned potentials proposed, and r²SCAN+rVV10, optB88-vdW and RPBE are single points on those structures. optB88-vdW is close kin to rev-vdW-DF2, so their agreement shows little, and RPBE has no dispersion, so it binds large fragments too weakly. A star marks what is adsorbed. Each fragment is alone in its cell on a clean face, where a film that grows is crowded and rough. Energies are electronic, with no zero-point energy unless they say so. The slab is Mo18Si42, with its lowest 27 atoms held, in a cell of 1.07 nm² by 22.5 Å, with a dipole correction. Its k-mesh is 2×2 shifted for structures and 3×3 for energies, which are extrapolated from a Gaussian smearing of 0.2 eV. Each energy had a search for lower electronic states. rev-vdW-DF2's also tested for a magnet, and the other methods have spin only where it found one. Wavenumbers are with the slab held still, so by the reduced mass the stretch of a bond to one of its atoms is too low, by up to about half where that atom is much the lighter. Reactants and products are each at their lowest found, and apart, from runs that aren't among those timed here. Atoms count as bonded within 1.22 times the sum of their covalent radii plus 0.1 Å, and hollows of different stacking aren't told apart.", "search": "The learned potential PET-MAD began 18 scans and 40 guesses with the bonds half made, and refined the lowest, which it also tried at 24 other places. Another learned potential climbed from 32 copies of the lowest tops. DFT tried 3 of the lowest paths, and a lower one may exist. Moves between sites and conformers are taken to be faster than the step. One calculator jumped between all these structures, which is the likely cause of any warning on its trajectory's energy.", "known_errors": ["Against 15 barriers of small molecules on Ru, Rh, Ir and NiAl, derived from measurements (three are those of functionals that match molecular beams, one of them RPBE), the mean absolute error was 0.41 eV (46% of the mean size) in rev-vdW-DF2, 0.50 (55%) in r²SCAN+rVV10, 0.35 (39%) in optB88-vdW and 0.16 (18%) in RPBE. On average rev-vdW-DF2 put the 7 from the gas 0.56 eV (77%) too low, the 5 splittings on the surface 0.29 eV (31%) too low and the 3 recombinations 0.28 eV (22%) too high. In rev-vdW-DF2, 29 differences between them of over 0.2 eV (0.87 on average) were 58% off, and 86% had the right sign. So rev-vdW-DF2 missed our pass mark (0.2 eV and 25%, with differences under 50% off and 85% right in sign). RPBE met it. Trends between faces are barely tested. No measured case had a halogen, a precursor or a large ligand, or was on Mo or a silicide.", "A random 162 steps were searched again on PET-MAD alone, about three times as hard and from another seed. In rev-vdW-DF2 its top was over 0.1 eV lower (about 14% of a typical barrier) in 24, and that much higher in 11. Only 10 of the lower ones were converged saddles that lead to the products, and those were at most 0.5 eV lower.", "As a test of the program alone, VASP made r²SCAN+rVV10 single points on the same structures for 1099 steps of smaller fragments without spin. Its barriers differed from our DFT code's by a mean 0.004 eV (0.6% of their mean size), and by at most 0.03."], "outcome": "The top is a saddle that was converged on DFT's forces, with a negative curvature along its mode. DFT relaxations from its two sides gave the structures before and after it. Those could stop at 0.05 eV/Å, so either may be a shelf and no true minimum.", "top_above_the_reactants_eV": {"rev-vdW-DF2": 0.48, "r²SCAN+rVV10": 0.6, "optB88-vdW": 0.48, "RPBE": 0.46, "range": "0.14 eV, 28% of their mean size (0.12 eV without RPBE)"}, "reaction_energy_eV": {"rev-vdW-DF2": -0.53, "r²SCAN+rVV10": -0.65, "optB88-vdW": -0.48, "RPBE": -0.48, "range": "0.17 eV, 32% of their mean size (0.17 eV without RPBE)", "signs": "agree"}, "rates": {"about": "By transition-state theory, at kT/h over the highest in free energy of the top and the two sides, with no tunnelling, diffusion or count of equivalent paths. Where two fragments meet, a constant is per site, and is to be multiplied by both coverages. The adsorbate's atoms vibrate harmonically on a rigid slab, with imaginary modes and those under 50 cm⁻¹ raised to that, which understates the entropy of what is loosely bound.", "°C": [200, 300, 400], "forward": {"rev-vdW-DF2_zero_point_change_to_the_top_eV": -0.01, "rev-vdW-DF2_prefactor_over_the_top_at_300_°C_per_s": "1.6e+12", "log10_rate_constant_per_s": {"rev-vdW-DF2": [7.2, 8.0, 8.7], "r²SCAN+rVV10": [5.9, 7.0, 7.8], "optB88-vdW": [7.1, 8.0, 8.7], "RPBE": [7.4, 8.3, 8.9], "range": [1.5, 1.3, 1.1], "range_without_RPBE": [1.3, 1.0, 0.9]}}, "backward": {"rev-vdW-DF2_zero_point_change_to_the_top_eV": -0.01, "rev-vdW-DF2_prefactor_over_the_top_at_300_°C_per_s": "3.1e+12", "log10_rate_constant_per_s": {"rev-vdW-DF2": [1.9, 3.7, 5.1], "r²SCAN+rVV10": [-0.7, 1.6, 3.3], "optB88-vdW": [2.4, 4.1, 5.4], "RPBE": [2.7, 4.4, 5.6], "range": [3.4, 2.8, 2.3], "range_without_RPBE": [3.1, 2.5, 2.1]}}}, "in_rev-vdW-DF2": {"apart": {"cyclo[CH(SiI)CHCHCHCH]*": "I to 1 Si; Si to 2 Mo and 3 Si; C to 1 Si (×2)", "I*": "I to 1 Mo and 1 Si", "cyclo[CH(Si)CHCHCHCH]*": "Si to 2 Mo and 3 Si; C to 1 Si (×2)"}, "along_the_path": {"before": {"eV_against_the_top_on_the_structures_mesh": -0.35, "parting_I1–Si2_Å": 2.85, "bonded": "I to 1 Si; Si to 2 Mo and 3 Si; C to 1 Si (×2)"}, "top": {"eV_against_the_top_on_the_structures_mesh": 0.0, "parting_I1–Si2_Å": 3.91, "bonded": "I to 1 Si; Si to 2 Mo and 3 Si; C to 1 Si (×2)"}, "after": {"eV_against_the_top_on_the_structures_mesh": -0.13, "parting_I1–Si2_Å": 4.65, "bonded": "I to 1 Si; Si to 2 Mo and 3 Si; C to 1 Si (×2)"}}, "at_the_top": {"bonds_to_the_slab_Å": {"I1–Si(s)": [2.68], "Si2–Mo(s)": [2.5, 2.59], "Si2–Si(s)": [2.58, 2.67, 2.71], "C5–Si(s)": [2.03], "C11–Si(s)": [1.97]}, "own_bonds_Å": {"Si2–C3": 1.95, "C3–C5": 1.54, "C5–C7": 1.49, "C7–C9": 1.35, "C3–C11": 1.56, "C9–C11": 1.5}, "bader_charge_e": -1.33, "bader_charges_e": {"I1": -0.41, "Si2": 0.59, "C3": -0.59, "C5": -0.49, "C7": -0.04, "C9": -0.06, "C11": -0.56}, "work_function_eV": {"clean": 5.07, "with_it": 4.8}, "d_band_centre_of_the_bonded_atoms_when_clean_eV": -0.19, "largest_move_of_a_slab_atom_Å": 0.33, "wavenumbers_cm-1": "19i 34 96 113 127 159 214 244 275 338 365 446 592 657 731 746 761 853 902 907 948 979 996 1014 1072 1082 1137 1198 1223 1300 1552 2933 2991 3009 3093 3114", "structure_Å": "I1 0.00 0.00 2.53; Si2 0.63 3.25 0.44; C3 1.93 3.36 1.89; H4 1.46 3.31 2.89; C5 2.68 4.69 1.66; H6 2.14 5.59 1.96; C7 4.01 4.48 2.29; H8 4.70 5.29 2.53; C9 4.27 3.16 2.40; H10 5.20 2.71 2.75; C11 3.13 2.36 1.83; H12 2.94 1.37 2.26; Si(s) 0.58 -1.16 0.18; Mo(s) 1.59 2.38 -1.70; Mo(s) 0.24 5.21 -1.20; Si(s) 2.72 4.78 -0.36; Si(s) -0.54 1.16 -0.54; Si(s) -1.95 3.79 0.04; Si(s) 3.49 2.27 -0.10"}}, "notes_on_the_results": {"doubts": ["I* moves an atom of the slab by 0.85 Å, so it doesn't simply lie on the face as that was cut."]}, "run_times": ["a search for a fragment's poses with the learned potential PET-MAD (72 atoms): 904 s on 16 vCPUs (Intel Xeon).", "a search for a step's saddles with the learned potential PET-MAD (72 atoms): 608 s on 16 vCPUs (AMD EPYC).", "rev-vdW-DF2 search for a saddle and its ends in our DFT code, with the learned potential PET-MAD choosing the steps, 2 runs (72 atoms): 405 to 1,066 s each on 16 vCPUs (Intel Xeon).", "rev-vdW-DF2 relaxation of a slab in our DFT code (60 atoms): 35 s on 16 vCPUs (Intel Xeon).", "rev-vdW-DF2 single point on a slab in our DFT code, with a search for lower electronic states, 3 runs (60 to 72 atoms): 17 to 284 s each on 16 vCPUs (AMD EPYC, Intel Xeon).", "r²SCAN+rVV10 single point on a slab in our DFT code, with a search for lower electronic states, 2 runs (60 to 72 atoms): 61 to 67 s each on 16 vCPUs (AMD EPYC).", "optB88-vdW single point on a slab in our DFT code, with a search for lower electronic states, 2 runs (60 to 72 atoms): 46 to 101 s each on 16 vCPUs (Intel Xeon).", "RPBE single point on a slab in our DFT code, with a search for lower electronic states, 2 runs (60 to 72 atoms): 28 to 34 s each on 16 vCPUs (AMD EPYC, Intel Xeon).", "searches for saddles and their ends with a learned potential, and not DFT (72 atoms): 33 s on one shared H100.", "rev-vdW-DF2 force constants of an adsorbate by finite differences in our DFT code, 2 runs (72 atoms): 296 to 582 s each on 16 vCPUs (AMD EPYC, Intel Xeon)."]}